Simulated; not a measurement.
{"formula": "Cs2HgSe2", "space_group": "Pbam", "property": "band gap under pressure", "method": {"name": "r²SCAN+rVV10, from cells of slightly less and more volume with the shape and atoms relaxed, at 0 K", "program": "dft", "known_error": "In our tests of r²SCAN on nine mostly stiff crystals without moments, the gap's dE/d ln V was on average 1.0 eV from the measured one and its dE/dP 7 meV per GPa, though a soft crystal's error per GPa can be many times that."}, "notes": ["The slopes leave out spin–orbit coupling, which can change them.", "The remaining notes are on the crystal's structure and ground state.", "The gap in r²SCAN+rVV10 is typically 20 to 30% too narrow, by our tests."], "caution": "Some of these results are doubtful; see the notes after them.", "structure": {"cell": {"a": 8.221, "b": 10.265, "c": 4.734}, "sites": [["Cs", "4g", 0.1057, 0.3314, 0], ["Hg", "2b", 0, 0, 0.5], ["Se", "4h", 0.2282, 0.5933, 0.5]], "relaxed_in": "r²SCAN+rVV10", "starting_structure": "a measured one from the Crystallography Open Database"}, "values": {"gap_slope_with_pressure_meV_per_GPa": 56.4, "gap_slope_with_log_volume_eV": -0.89, "least_direct_gap_slope_with_log_volume_eV": -1.07, "hydrostatic_bulk_modulus_GPa": 15.8}, "ground_state": {"method": "r²SCAN+rVV10", "program": "dft", "energy_above_hull_meV_per_atom": 0, "band_gap_eV": 2.26, "band_gap_with_spin_orbit_eV": 2.18, "magnetic_order": "none"}, "notes_on_the_results": {"notes": ["With 2% less and more volume (steps of 0.02 in ln V), and the shape and atoms relaxed, the pressure changes by +0.33 and −0.30 GPa, which is a bulk modulus of 15.8 GPa. Each 1% of volume changes a by 0.25%, b by 0.44% and c by 0.31%.", "The r²SCAN+rVV10 gap changes by +18 meV when squeezed and by −18 meV when stretched, so dE/d ln V is −0.89 eV and dE/dP is 56.4 meV per GPa.", "The least direct gap changes by +22 meV when squeezed and by −21 meV when stretched, so its dE/d ln V is −1.07 eV and its dE/dP is 67.8 meV per GPa.", "A slope of under 1 eV in the volume is within the method's error, so even its sign is unsure."]}, "run_times": {"this_property": ["r²SCAN+rVV10 relaxation in a fixed cell, 6 runs (10 atoms, 96 k-points): from 10 s (1 step) to 25 s (4 steps) on 16 vCPUs (AMD EPYC), summing to 92 s.", "r²SCAN+rVV10 single point with band energies, 3 runs (10 atoms, 45 k-points): from 13 s (bands at 53 k-points) to 23 s (bands at 54 k-points) on 16 vCPUs, summing to 52 s.", "Together these used 38 vCPU-minutes."]}}